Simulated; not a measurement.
{"property": "XPS core-level shifts at a defect", "host": "monoclinic ZrO₂", "formula": "ZrO2", "space_group": "P2_1/c", "defect": "Sn on a site of Zr", "symbol": "Sn_Zr(-2)", "charge": -2, "series": ["Core-level shifts of Sn in monoclinic ZrO₂", "Core-level shifts of the host's atoms around a guest on a site of Zr in monoclinic ZrO₂"], "method": "Every value is calculated by DFT, and not measured, in the plane-wave PAW program VASP 6.6.1. The cell has 144 sites, on a lattice from r²SCAN in our DFT code, with one mean-value k-point, a cutoff of 410 eV and the PAW files O, Sn_d and Zr_sv. The start is the lowest state of this charge in an earlier search of many sites, shapes and spins, in r²SCAN and HSE06. Its relaxation is in the meta-GGA r²SCAN, as a closed shell. That state's bonds, charges and core levels are used to choose at most three atoms, within 5.5 Å of the defect. On that structure, r²SCAN, the screened hybrid HSE06 and the GGA PBEsol give each one's binding energy as the difference of two total energies (ΔSCF), without and with a whole core hole. Its electron leaves the cell, the valence electrons relax, and the atoms and the other core electrons are held. The hole has no spin, and there is no spin–orbit coupling. Such an energy holds a constant of the PAW file, so only its shift is given, from a reference in the same supercell. Our own code aligns each cell with the perfect one by its far atoms' core levels, and takes out the potential of a charged defect's images, as Kumagai and Oba's point charges (Phys. Rev. B 89, 195205) in the crystal's calculated static permittivity. Bader charges are from critic2, with the smooth valence density summed in the whole density's basins, so they can differ from all-electron ones. The warm-ups start from neutral atoms' density, which in a charged cell draws a harmless warning from VASP's mixer (BRMIX).", "definitions": "A positive shift is to a higher binding energy. It's that between two peaks of one sample, with one Fermi level, in the limit of few defects. A defect that moves the Fermi level also moves all the peaks together, which isn't counted. A charged defect's own potential is counted, with no screening by free carriers or by a nearby defect of the other sign. The initial-state part is from the Kohn–Sham core level in the ground state, and the screening part is the rest, which is negative where the electrons screen the hole better than at the reference. The final state is the one that an SCF with a closed shell reached, and there are no satellites, widths or intensities. Few atoms lie beside a dilute defect, so a shift doesn't show that its peak could be seen. A small v is a vacancy.", "lab_check": "This method missed its lab check, whose mark was a mean miss of 25%. On 36 shifts of a host's atom with one or two known bonds changed, r²SCAN's mean miss was 0.63 eV, or 56% of the measured shifts' mean size (59% in HSE06 and 52% in PBEsol). Of the 34 that were measured at 0.3 eV or more, it gave 33 the right sign and 1 almost no shift, but it gave the smaller shift of Si–H in silicon the wrong sign. All are lines of O, C, Si, Ge or As, so no metal's line was checked, and none was measured at a lone defect in a bulk crystal. They are of the same bond at a surface, at an interface or in a film, where its strain, screening and charge differ. Our shift was too large in 13 of the 14 where our defect was charged (mostly O–H), and too small in 15 of the 22 where it was neutral. On 6 shifts between two forms of a guest, mostly in heavily doped or implanted samples, r²SCAN's mean miss was 2.55 eV (89%), with every sign right. Most of that miss is from two shifts in SiO₂ between forms of opposite charge, which it made about 2.5 times too large.", "known_error": "In our tests in r²SCAN, a cell about twice as large moved 35 shifts at 16 charged defects by a mean 0.02 eV (1.5% of their mean size) and at most 0.08, and 12 shifts at 6 neutral ones by a mean 0.04 eV (6%) and at most 0.15, at a deep defect in silicon. A cutoff of 600 eV with harder PAW files for the light elements moved 20 shifts by a mean 0.01 eV (0.7%). Like atoms' core levels in the perfect cells differ by up to 0.04 eV, and mostly by under 0.01, so a shift of under 0.1 eV means little. Searching 47 defects again, with three times the random moves, found a state that was over 0.1 eV lower at 5 of their 154 stable charges (3%), all in oxides.", "lines": [{"line": "Sn 3d", "atom": "Sn1", "which": "the defect's own Sn", "neighbours_in_r²SCAN": "7 O at 2.14 to 2.60 Å", "Bader_charge_in_r²SCAN_e": 1.56, "against": "the line of Sn_Zr(0) in the same crystal", "shift_eV": {"r²SCAN": -2.23, "HSE06": -2.34, "PBEsol": -2.02}, "agreement_between_methods": "The three methods agree on the sign. They span 0.32 eV, or 15% of their mean size.", "parts_in_r²SCAN_eV": {"initial_state": -2.01, "screening": -0.22}, "alignment_and_images_included_in_r²SCAN_eV": -0.3, "reference_sites_in_r²SCAN": [{"neighbours": "7 O at 2.04 to 2.42 Å", "Bader_charge_e": 2.56}]}, {"line": "O 1s", "atom": "O3", "which": "the O whose bonds the defect changes most, or one of several such, which is on or near a site of its own, 2.2 Å from the nearest part of the defect", "neighbours_in_r²SCAN": "2 Zr at 1.99 to 2.10 Å and 1 Sn at 2.17 Å", "Bader_charge_in_r²SCAN_e": -1.29, "against": "the line of O on the same kind of site in the perfect crystal", "shift_eV": {"r²SCAN": -0.71, "HSE06": -0.77, "PBEsol": -0.67}, "shift_from_the_mean_line_of_all_its_sites_eV": {"r²SCAN": -0.93, "HSE06": -1.02, "PBEsol": -0.89}, "agreement_between_methods": "The three methods agree on the sign. They span 0.10 eV, or 14% of their mean size.", "parts_in_r²SCAN_eV": {"initial_state": -0.57, "screening": -0.14}, "alignment_and_images_included_in_r²SCAN_eV": -0.28, "reference_sites_in_r²SCAN": [{"share": 0.5, "neighbours": "4 Zr at 2.15 to 2.27 Å", "Bader_charge_e": -1.36, "shift_from_the_mean_eV": 0.22}, {"is_this_atom's": true, "share": 0.5, "neighbours": "3 Zr at 2.05 to 2.16 Å", "Bader_charge_e": -1.3, "shift_from_the_mean_eV": -0.22}]}, {"line": "O 1s", "atom": "O8", "which": "of the O at and around the defect, the one with the largest initial-state shift, which is on or near a site of its own, 2.6 Å from the nearest part of the defect", "neighbours_in_r²SCAN": "3 Zr at 2.11 to 2.19 Å and 1 Sn at 2.60 Å", "Bader_charge_in_r²SCAN_e": -1.34, "against": "the line of O on the same kind of site in the perfect crystal", "shift_eV": {"r²SCAN": -0.91, "HSE06": -0.98, "PBEsol": -0.84}, "shift_from_the_mean_line_of_all_its_sites_eV": {"r²SCAN": -0.69, "HSE06": -0.73, "PBEsol": -0.62}, "agreement_between_methods": "The three methods agree on the sign. They span 0.14 eV, or 15% of their mean size.", "parts_in_r²SCAN_eV": {"initial_state": -0.74, "screening": -0.17}, "alignment_and_images_included_in_r²SCAN_eV": -0.28, "reference_sites_in_r²SCAN": [{"is_this_atom's": true, "share": 0.5, "neighbours": "4 Zr at 2.15 to 2.27 Å", "Bader_charge_e": -1.36, "shift_from_the_mean_eV": 0.22}, {"share": 0.5, "neighbours": "3 Zr at 2.05 to 2.16 Å", "Bader_charge_e": -1.3, "shift_from_the_mean_eV": -0.22}]}], "structure_in_r²SCAN": {"shape": "One Sn lies on a 7-fold site of Zr, with 7 O at 2.14 to 2.60 Å.", "largest_force_eV_per_Å": 0.03, "triplet_above_the_closed_shell_at_this_structure_and_k_point_eV": 1.74, "nearest_and_most_shifted_atoms": {"columns": "atom, x, y and z (Å from the defect's middle), Bader charge (e), and initial-state shift (eV; O 1s, Sn 3d and Zr 3d) from its own site in the perfect crystal, or for one of the defect's own atoms from its reference", "rows": ["Sn1 0.000 0.000 0.000 +1.56 -2.01", "O2 -1.838 -1.051 -0.327 -1.30 -0.41", "O3 -1.092 1.711 0.768 -1.29 -0.57", "O4 -0.694 0.745 -2.020 -1.30 -0.43", "O5 0.923 -1.617 1.611 -1.33 -0.65", "O6 1.376 -1.665 -1.290 -1.33 -0.51", "O7 1.864 1.288 -1.133 -1.34 -0.70", "O8 1.385 1.231 1.826 -1.34 -0.74", "Zr9 -2.391 -0.398 -2.222 +2.63 -0.43", "Zr10 -0.310 2.228 2.644 +2.65 -0.44", "Zr11 0.571 2.203 -2.630 +2.63 -0.46", "Zr12 2.321 2.620 0.422 +2.65 -0.36", "Zr13 2.383 -2.566 0.438 +2.65 -0.35", "Zr14 2.787 -0.389 -2.202 +2.65 -0.40", "O15 -2.032 -1.903 2.348 -1.31 -0.25", "Zr16 1.929 -0.390 3.065 +2.64 -0.40", "Zr17 -2.801 2.675 0.454 +2.63 -0.48", "O18 3.260 -1.809 2.307 -1.30 -0.49", "O19 -4.068 -1.524 -1.241 -1.36 -0.47"]}, "references": {"Sn_Zr(0)": "One Sn lies on a 7-fold site of Zr, with 7 O at 2.04 to 2.42 Å."}, "primitive_cell_Å": ["5.1534 0.0000 -0.0098", "0.0000 5.2249 0.0000", "-0.8617 0.0000 5.2606"], "supercell_matrix": [[-1, -2, -1], [1, -2, 1], [-2, 1, 1]], "nearest_image_Å": 12.5}, "run_times": ["r²SCAN relaxation in VASP, with core levels and a triplet's single point, 2 runs (144 atoms): 1,304 to 1,361 s each on 16 vCPUs (AMD EPYC).", "r²SCAN relaxation of the perfect cell in VASP, with core levels and Bader charges (144 atoms): 405 s on 16 vCPUs (AMD EPYC).", "r²SCAN single point in VASP, and its Bader charges in critic2, 3 runs (144 atoms): 249 to 312 s each on 16 vCPUs (AMD EPYC).", "r²SCAN single points without a core hole and with each, in VASP, from a semilocal warm-up, 3 runs (144 atoms): 503 to 852 s each on 16 vCPUs (AMD EPYC, Intel Xeon).", "HSE06 single point without a core hole, in VASP, from a semilocal warm-up, 3 runs (144 atoms): 645 to 1,351 s each on 16 vCPUs (AMD EPYC, Intel Xeon).", "HSE06 single point with a core hole, in VASP, from a semilocal warm-up, 6 runs (144 atoms): 886 to 1,381 s each on 16 vCPUs (AMD EPYC, Intel Xeon).", "PBEsol single points without a core hole and with each, in VASP, from a semilocal warm-up, 3 runs (144 atoms): 229 to 523 s each on 16 vCPUs (AMD EPYC, Intel Xeon).", "PBEsol single point without a core hole, in VASP, from a semilocal warm-up (144 atoms): 140 s on 16 vCPUs (AMD EPYC)."]}